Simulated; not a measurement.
{"formula": "Mg7In12Sn", "space_group": "R-3", "property": "relaxed structure and formation energy", "method": {"name": "r²SCAN", "program": "dft", "known_error": "On alloys and other crystals with few anions or none in our tests, it missed measured formation enthalpies by 0.05 eV per atom and volumes by 1.5% on average. Its competing phases and elements may have used any of our builds. Put on one zero, their energies agreed within 0.13 meV per atom in nine of ten, but about one magnetic run in fifty ended in another state."}, "notes": ["A learned potential took the relaxation's first steps, and DFT finished it. No distortion of lower symmetry was looked for, except any that an order of spins or orbitals brings, so the crystal may be unstable against one.", "The values with spin–orbit coupling rest on a further run, with no atom moved. All the others leave it out.", "The hull is built from a list of measured and predicted phases of these elements, in the same method. Most of those were relaxed by a learned potential and then loosely by DFT, which in a few left the potential's cell as it was.", "The states at the Fermi level are averaged over about 0.1 eV.", "A label such as Mg1 counts that element's sites, in the structure's order.", "The formation energy is relative to hcp Mg, tetragonal In and grey Sn.", "Our list of phases has no other structure of this formula, so none was compared.", "r²SCAN puts grey tin, the reference for Sn, about 0.1 eV per atom too far below white tin, the metal (against the real difference in Mehl et al., arXiv:2010.07168). So a metal's formation energy can be about 0.1 eV too high for each Sn atom, as our fit to measured intermetallics also finds, with a wide scatter. That changes its energy above the hull only where elemental Sn is a competing phase."], "structure": {"cell": {"a": 13.451, "c": 9.338}, "sites": [["Mg", "3a", 0, 0, 0], ["Mg", "18f", 0.0595, 0.2445, 0.4227], ["In", "18f", 0.0445, 0.2058, 0.7515], ["In", "18f", 0.0456, 0.2428, 0.0866], ["Sn", "3b", 0, 0, 0.5]], "relaxed_in": "r²SCAN", "before_relaxation": {"source": "a calculated one from the Alexandria database", "space_group": "R-3", "cell": {"a": 13.531, "c": 9.514}, "sites": [["Mg", "3a", 0, 0, 0], ["Mg", "18f", 0.0618, 0.2463, 0.4227], ["In", "18f", 0.0446, 0.2015, 0.7495], ["In", "18f", 0.0456, 0.2445, 0.0832], ["Sn", "3b", 0, 0, 0.5]]}}, "values": {"formation_energy_eV_per_atom": -0.055, "energy_above_hull_meV_per_atom": 67, "cohesive_energy_eV_per_atom": 2.26, "band_gap_eV": 0.0, "states_at_fermi_level_per_eV_per_atom": 0.42, "unenhanced_sommerfeld_coefficient_mJ_per_K2_per_mol_of_atoms": 0.98, "density_g_per_cm3": 5.67, "volume_Å3_per_atom": 24.39, "magnetic_order": "none", "formation_energy_with_spin_orbit_eV_per_atom": -0.057, "band_gap_with_spin_orbit_eV": 0.0, "states_at_fermi_level_with_spin_orbit_per_eV_per_atom": 0.42, "dimensions_of_bonding": 3, "is_polar": false, "nearest_neighbours_Å": {"Mg–In": 2.97, "Mg–Sn": 3.06}, "neighbours": {"Mg1": "12 In (6 at 3.11 and 6 at 3.43 Å) [distorted icosahedron]", "Mg2": "7 In at 2.97 to 3.27 Å, 1 Sn at 3.06 Å and 3 Mg (1 at 3.15 and 2 at 3.30 Å)", "In1": "5 Mg at 3.10 to 3.43 Å, 6 In at 3.12 to 3.69 Å and 1 Sn at 3.45 Å", "In2": "4 Mg at 2.97 to 3.16 Å and 7 In at 3.12 to 3.50 Å", "Sn": "6 Mg at 3.06 Å and 6 In at 3.45 Å [distorted icosahedron]"}, "lowest_mixture_of_other_formulas": [{"formula": "Mg2In5", "space_group": "P4/mbm", "share_of_atoms": 0.8, "formation_energy_eV_per_atom": -0.096, "structure_is_by_analogy": true}, {"formula": "Mg2Sn", "space_group": "Fm-3m", "share_of_atoms": 0.15, "formation_energy_eV_per_atom": -0.26, "structure_is_from": "the Materials Project"}, {"formula": "Mg3In4", "space_group": "Cmmm", "share_of_atoms": 0.05, "formation_energy_eV_per_atom": -0.123, "structure_is_by_analogy": true}], "energy_above_that_mixture_meV_per_atom": 67}, "notes_on_the_results": {"notes": ["No moments survive from a start with parallel spins."]}, "run_times": {"relaxation_and_ground_state": ["The learned potential PET-MAD, first guess at the structure, which DFT may not use (20 atoms): 14 s on 4 vCPUs (AMD EPYC).", "r²SCAN single point (20 atoms, 3×3×3 k-mesh, spin-polarised): 35 s on 4 vCPUs (Intel Xeon).", "r²SCAN single point, 3 runs (20 atoms): from 7 s (80 k-points, light settings) to 15 s (6×6×6 k-mesh) on 16 vCPUs, summing to 35 s.", "r²SCAN relaxation (20 atoms, 100 k-points, 6 steps): 17 s on 16 vCPUs (Intel Xeon).", "r²SCAN single point with band energies (20 atoms, 5×5×5 k-mesh, bands at 97 k-points): 23 s on 16 vCPUs (Intel Xeon).", "r²SCAN single point with density of states (20 atoms, 54 k-points, 432-point k-mesh for the density of states): 11 s on 16 vCPUs (AMD EPYC).", "r²SCAN+SOC single point with density of states (20 atoms, 54 k-points, 432-point k-mesh for the density of states): 2.3 min on 16 vCPUs (Intel Xeon).", "Together these used 62 vCPU-minutes."]}}